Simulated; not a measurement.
{"formula": "Ag5Zn3", "space_group": "Cmmm", "property": "Bader charges", "method": {"name": "r²SCAN, with Bader's analysis of the density", "program": "our DFT code", "known_error": "In our tests on over 100 crystals, our DFT code's and VASP's mean charges of an element differed by 0.01 e in the median, and by about 0.3 e at most, in perchlorates, where our DFT code's match a calculation with all the electrons."}, "notes": ["Sites are numbered by element in the order of the structure's list, and are given only where an element's atoms differ by 0.05 e or more.", "A Bader charge is not an oxidation state: in a salt it's usually smaller, and in an alloy it also counts how the atoms share the space.", "Our own script averages the atoms' charges, and gives any maximum of the density on a bond between two like atoms of a non-metal or metalloid to those atoms.", "Electrons between the atoms, as in an electride, count as an atom's unless the density has a maximum there."], "structure": {"cell": {"a": 7.479, "b": 8.317, "c": 4.119}, "sites": [["Ag", "2a", 0, 0, 0], ["Ag", "4e", 0.25, 0.25, 0], ["Ag", "4h", 0.2713, 0, 0.5], ["Zn", "2b", 0.5, 0, 0], ["Zn", "4j", 0, 0.2369, 0.5]], "relaxed_in": "r²SCAN", "starting_structure": "a calculated one from the Alexandria database"}, "values": {"mean_charges_e": {"Ag": -0.18, "Zn": 0.3}, "charges_of_unlike_sites_e": {"Ag1": -0.11, "Ag2": -0.19, "Ag3": -0.21}, "mean_basin_volumes_Å3": {"Ag": 17.5, "Zn": 13.5}}, "ground_state": {"method": "r²SCAN", "program": "our DFT code", "energy_above_hull_meV_per_atom": 21, "magnetic_order": "none"}, "run_times": {"this_property": ["Our DFT code, r²SCAN single point with Bader charges (8 atoms, 686 k-points): 28 s on 4 vCPUs (AMD EPYC)."]}}